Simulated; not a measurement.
{"formula": "BiCu5S4", "space_group": "Pmmn", "property": "electric field gradients and quadrupole couplings", "method": {"name": "r²SCAN", "program": "dft", "known_error": "In our tests on 74 crystals, 83 quadrupole couplings of various elements lay typically 10% from the measured ones, and within 25% four times in five, though small ones can be far off."}, "notes": ["The gradients are for atoms at rest. Vzz is the tensor's principal value of largest size. A coupling is the size of eQVzz/h, for the isotope's tabulated quadrupole moment Q (Stone, IAEA, INDC(NDS)-0833, 2021, and for Bi arXiv:2503.19488). A site's number counts its element's sites in the structure's order. The gradients are calculated with harder PAW data than usual, which can change the gradients at elements other than Bi by about a tenth.", "Spin–orbit coupling is left out, which can move the gradients at and beside Bi. In our tests it moved some heavy elements' by next to nothing, and Bi's in Bi₂Se₃ by over half.", "The remaining notes are on the crystal's structure and ground state.", "r²SCAN puts Cu's and Ag's filled d levels too high, so such a compound's gap is typically 0.6 to 1.1 eV too narrow, and can close."], "values": {"sites": {"Bi": {"Vzz_1e21_V_per_m2": 35.6, "asymmetry": 0.37, "Vzz_axis": "along b", "isotope": "209Bi", "quadrupole_coupling_size_MHz": 363, "highest_NQR_line_MHz": 59.9}, "Cu1": {"Vzz_1e21_V_per_m2": -1.11, "asymmetry": 0.18, "isotope": "63Cu", "quadrupole_coupling_size_MHz": 5.9, "highest_NQR_line_MHz": 2.97}, "Cu2": {"Vzz_1e21_V_per_m2": 9.93, "asymmetry": 0.31, "isotope": "63Cu", "quadrupole_coupling_size_MHz": 52.8, "highest_NQR_line_MHz": 26.8}, "S1": {"Vzz_1e21_V_per_m2": -6.54, "asymmetry": 0.39, "isotope": "33S", "quadrupole_coupling_size_MHz": 11.0, "highest_NQR_line_MHz": 5.63}, "S2": {"Vzz_1e21_V_per_m2": 5.58, "asymmetry": 0.09, "isotope": "33S", "quadrupole_coupling_size_MHz": 9.37, "highest_NQR_line_MHz": 4.69}}}, "structure": {"origin_choice": 2, "cell": {"a": 7.63, "b": 9.546, "c": 5.088}, "sites": [["Bi", "2a", 0.25, 0.25, 0.1654], ["Cu", "2b", 0.25, 0.75, 0.7302], ["Cu", "8g", 0.0275, 0.0737, 0.7956], ["S", "4e", 0.25, 0.5482, 0.9893], ["S", "4f", 0.5028, 0.25, 0.5201]], "relaxed_in": "r²SCAN", "starting_structure": "a calculated one from the Alexandria database"}, "ground_state": {"method": "r²SCAN", "program": "dft", "energy_above_hull_meV_per_atom": 98, "magnetic_order": "none"}, "notes_on_the_results": {"notes": ["By Löwdin's projections, Bi's p orbital along the axis of Vzz holds 0.78 electrons, and the two across it 0.86 each on average. These counts move charge from anions to cations, so they compare only between sites with like neighbours, and to about 0.03 electron. In our tests an imbalance of under 0.2 electron followed the gradient poorly.", "The remaining notes are on the crystal's structure and ground state.", "Spin–orbit coupling takes the ground state's density of states at the Fermi level from 0.00 to 0.04 per eV per atom."]}, "run_times": {"this_property": ["r²SCAN single point with electric field gradients (20 atoms, 108 k-points, 800 eV cutoff): 58 s on 4 vCPUs (AMD EPYC).", "r²SCAN single point (20 atoms, 108 k-points): 36 s on 4 vCPUs (AMD EPYC).", "Together these used 6.3 vCPU-minutes."]}}